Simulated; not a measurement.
{"formula": "Rb3CePu2S6", "space_group": "C2/m", "property": "effective masses", "method": {"name": "r²SCAN+rVV10 without spin–orbit coupling or phonons, as the bare bands' conductivity masses, averaged over each edge's carriers at 300 K", "program": "The DFT code and BoltzTraP2 26.3.1"}, "notes": ["A carrier's mass is the harmonic mean over directions.", "The distance to the next band is the least at one k-point, among the states within 0.1 eV of the edge.", "A density-of-states mass is that of one band with both spins which would hold as many carriers.", "The moments are held in their order, which a real crystal may have lost at 300 K. Another order, even of nearly the same energy, can halve or double a heavy mass.", "Values are capped at 50 mₑ. A heavier mass is only rough, and the interpolation's noise can make it far too light.", "In reality an actinide's 5f bands are much changed by spin–orbit coupling and by correlation, which are left out, so the figures for any edge that is made of them are only a rough guide.", "Coordinates of k are in the reciprocal axes of the conventional cell.", "The remaining notes are on the crystal's structure and ground state.", "r²SCAN leaves the 4f electron of trivalent Ce at the Fermi level, which can make an insulator a metal. A partly filled 4f shell has several states in r²SCAN, and a calculation can end in one that is up to 0.1 eV per atom above the lowest.", "A partly filled 5f shell has several states in r²SCAN, and a calculation can end in one that is up to 0.1 eV per atom above the lowest, with another gap and another ranking of the magnetic orders.", "r²SCAN puts the filled 5f levels of plutonium too high and the empty ones too low, so the real gap may be much wider than r²SCAN's.", "r²SCAN+rVV10 can choose the wrong magnetic order, or give one to a crystal that really has none."], "caution": "Some of these results are doubtful; see the notes after them.", "values": {"electron_mass_mₑ": 15, "electron_masses_by_direction_mₑ": {"along b": 8.5, "along a": 13, "normal to the ab plane": "over 50"}, "electron_density_of_states_mass_mₑ": 8.1, "effective_density_of_conduction_states_at_300_K_per_cm3": 5.7e+20, "conduction_bottom_at": "zone-boundary point k = (0, 0, 0.5)", "distance_to_the_next_conduction_band_of_its_spin_eV": 0.0, "distance_to_the_conduction_bottom_of_the_other_spin_eV": 0.81, "hole_mass_mₑ": "over 50", "hole_masses_by_direction_mₑ": {"along b": "over 50", "at 4° from a": "over 50", "at 4° from the normal to the ab plane": "over 50"}, "hole_density_of_states_mass_mₑ": 16, "effective_density_of_valence_states_at_300_K_per_cm3": 1.7e+21, "valence_top_at": "Γ", "distance_to_the_next_valence_band_of_its_spin_eV": 0.48, "distance_to_the_valence_top_of_the_other_spin_eV": 2.17}, "structure": {"cell": {"a": 7.228, "b": 12.624, "c": 7.953, "beta": 107.79}, "sites": [["Rb", "2a", 0, 0, 0], ["Rb", "4g", 0, 0.3342, 0], ["Ce", "2d", 0, 0.5, 0.5], ["Pu", "4h", 0, 0.1667, 0.5], ["S", "4i", 0.2267, 0, 0.6964], ["S", "8j", 0.2343, 0.3313, 0.6966]], "relaxed_in": "r²SCAN+rVV10", "starting_structure": "a calculated one from the Alexandria database"}, "ground_state": {"method": "r²SCAN+rVV10", "program": "dft", "energy_above_hull_meV_per_atom": 0, "magnetic_order": "ferromagnetic", "kind_of_order_is_decided_in_this_method": false}, "repeats": [{"of": "a calculation of effective masses", "report": ["It gave no result. The electrons did not reach self-consistency."]}], "notes_on_the_results": {"notes": ["Electrons, whose edge lies at the zone-boundary point k = (0, 0, 0.5): 8.48 mₑ along b, 12.6 along a and 210 normal to the ab plane, with a harmonic mean of 14.8. Their density-of-states mass, that of one band with both spins which would hold as many carriers as all their valleys do, is 8.06 mₑ. At the edge's own wavevector, the next band of its spin lies 0.07 eV higher. Among the states within 0.1 eV of the edge, that vertical distance falls to zero. The other spin's edge lies about 0.81 eV higher.", "The valence band comes within 0.02 eV of its top at the zone-boundary point k = (0, 0, 0.5) too.", "Holes, whose edge lies at Γ: 120 mₑ along b, 310 at 4° from a and 930 at 4° from the normal to the ab plane, with a harmonic mean of 240. Their band comes within 0.02 eV of that edge at the zone-boundary point k = (0, 0, 0.5), where the gap counts as direct. Their density-of-states mass, that of one band with both spins which would hold as many carriers as all their valleys do, is 16.4 mₑ. At the edge's own wavevector, the next band of its spin lies 0.48 eV lower. Among the states within 0.1 eV of the edge, that vertical distance is no smaller. The other spin's edge lies about 2.17 eV lower.", "HSE06 puts the conduction bottom at zone-boundary point k = (0.5, 0.5, −0.5), so the electrons' masses may differ from these.", "The gap of these bands, 0.28 eV, is well under HSE06's, 2.13, so their edges may be other states than the real ones, or have other shapes.", "The conduction band may be cerium's 4f, which r²SCAN misplaces.", "The remaining notes are on the crystal's structure and ground state.", "The ground state's moments on plutonium are the spins alone, without the orbital moments that spin–orbit coupling brings. The real moments on plutonium, and their order, may be quite different, or they may vanish.", "The magnetic order is undecided, since the states that were compared may fill their orbitals differently."], "on_the_method": {"known_error": "We have no test on magnets or on bands as narrow as its electrons' and holes', whose masses depend strongly on the functional, and whose real carriers often hop as small polarons."}}, "run_times": {"this_property": ["r²SCAN+rVV10 single point with band energies, 4 runs (12 atoms, 5×5×5 k-mesh, spin-polarised): from 67 s (bands at 190 k-points) to 2.0 min (bands at 53 k-points) on 16 vCPUs, summing to 5.7 min.", "BoltzTraP2, band interpolation and Boltzmann transport (12 atoms, 7 bands, 215 irreducible k-points): 4 s on 4 vCPUs (AMD EPYC).", "Together these used 91 vCPU-minutes."]}}